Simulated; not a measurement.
{"formula": "BiF5", "space_group": "C2/c", "property": "spin–orbit splittings at the band edges", "method": {"name": "r²SCAN with spin–orbit coupling", "program": "dft", "known_error": "In our tests on 11 semiconductors with no atom heavier than tellurium, r²SCAN's split-off energies were typically 5% under the measured ones (in Carrier and Wei, arXiv:cond-mat/0403409), while its gaps are usually too narrow, and its spin splittings have had only one test against measurement (Sakano et al., arXiv:1205.3005)."}, "notes": ["The bands, and so the gap, were made self-consistent with spin–orbit coupling, with no atom moved.", "The crystal has an inversion, which with time reversal keeps every level twofold, so no band's spins are split.", "Coordinates of k are in the reciprocal axes of the conventional cell.", "The remaining notes are on the crystal's structure and ground state.", "The gap of a halide in r²SCAN+rVV10 is typically 25 to 35% too narrow, by our tests."], "caution": "The crystal's structure or ground state is in some doubt; see the notes after the results.", "values": {"r²SCAN_gap_without_the_coupling_eV": 2.8, "r²SCAN_gap_with_the_coupling_eV": 2.84, "valence_top_at": "zone-boundary point k = (0.5, 0.5, 0)", "conduction_bottom_at": "Γ", "valence_spin_splitting_meV": 0, "valence_spin_splitting_coefficient_α_eV_Å": 0, "conduction_spin_splitting_meV": 0, "conduction_spin_splitting_coefficient_α_eV_Å": 0}, "structure": {"cell": {"a": 9.681, "b": 4.891, "c": 7.96, "beta": 115.15}, "sites": [["Bi", "4a", 0, 0, 0], ["F", "4e", 0, 0.1624, 0.25], ["F", "8f", 0.0952, 0.3296, 0.9542], ["F", "8f", 0.2025, 0.1582, 0.6457]], "relaxed_in": "r²SCAN+rVV10", "starting_structure": "a calculated one from the Materials Project"}, "ground_state": {"method": "r²SCAN+rVV10", "program": "dft", "energy_above_hull_meV_per_atom": 7, "magnetic_order": "none"}, "notes_on_the_results": {"notes": ["Without the coupling, neither edge is a threefold level that lies clear of the other bands, so no split-off energy is given.", "The remaining notes are on the crystal's structure and ground state.", "The crystal's relaxation moved far from the starting structure.", "The crystal lies 7 meV per atom above another structure of this formula, a measured one (COD 1537392) in space group I4/m."]}, "run_times": {"this_property": ["r²SCAN single point, 2 runs (12 atoms): 10 s (60 k-points) and 16 s (240 k-points) on 4 vCPUs (AMD EPYC).", "r²SCAN single point with band energies (12 atoms, 60 k-points, bands at 112 k-points): 8 s on 16 vCPUs (AMD EPYC).", "r²SCAN single point with band energies (12 atoms, 60 k-points, bands at 17 k-points): 8 s on 4 vCPUs (AMD EPYC).", "r²SCAN+SOC single point with band energies (12 atoms, 60 k-points, with a search for the band edges over many further k-points): 13 s on 16 vCPUs (AMD EPYC).", "Together these used 7.9 vCPU-minutes."]}}